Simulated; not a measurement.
{"formula": "Na4Ce3HoS8", "space_group": "R-3m", "property": "band gap", "method": {"name": "HSE06, without phonons or spin–orbit coupling", "program": "our DFT code", "known_error": "We have no test on such magnets, and in our tests on 44 magnetic insulators of 3d metals HSE06 missed the measured gap by 0.7 eV on average."}, "notes": ["Whether the gap is direct is left open, since the calculated cell is nearly 4 copies of a smaller one, whose bands it folds together.", "Real 4f levels can lie within the gap, and absorb light below it.", "The remaining notes are on the crystal's structure and ground state.", "Ho is calculated as trivalent, with its 4f electrons held in the core, so their moment and levels are left out. Its PAW file is pslibrary's, regenerated with an added f projector that was set by agreement with VASP.", "r²SCAN leaves the 4f electron of trivalent Ce at the Fermi level, which can make an insulator a metal. A partly filled 4f shell has several states in r²SCAN, and a calculation can end in one that is up to 0.1 eV per atom above the lowest.", "r²SCAN can choose the wrong magnetic order, or give one to a crystal that really has none."], "caution": "The crystal's structure or ground state is in some doubt; see the notes after the results.", "structure": {"cell": {"a": 8.23, "c": 19.856}, "sites": [["Na", "3a", 0, 0, 0], ["Na", "9e", 0.5, 0, 0], ["Ce", "9d", 0.5, 0, 0.5], ["Ho", "3b", 0, 0, 0.5], ["S", "6c", 0, 0, 0.2456], ["S", "18h", 0.1615, 0.8385, 0.5772]], "relaxed_in": "r²SCAN", "starting_structure": "a calculated one from the Alexandria database"}, "values": {"band_gap_eV": 2.8, "gap_type": null, "least_direct_gap_eV": null}, "ground_state": {"method": "r²SCAN", "program": "our DFT code", "energy_above_hull_meV_per_atom": 7, "band_gap_eV": 0.73, "magnetic_order_without_the_4f_moments_of_Ho": "ferromagnetic", "kind_of_order_is_decided_in_this_method": false}, "notes_on_the_results": {"notes": ["The remaining notes are on the crystal's structure and ground state.", "The magnetic order is undecided, since the lowest states are too close to rank with confidence."]}, "run_times": {"this_property": ["Our DFT code, HSE06 single point with band energies (16 atoms, 3×3×3 k-mesh, bands at 3 k-points, spin-polarised): 2.9 min on 16 vCPUs (AMD EPYC)."]}}